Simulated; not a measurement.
{"formula": "SrLaPd4Sn2", "space_group": "P-6m2", "property": "electric field gradients and quadrupole couplings", "method": {"name": "r²SCAN", "program": "our DFT code", "known_error": "In our tests on 74 crystals, 83 quadrupole couplings of various elements lay typically 10% from the measured ones, and within 25% four times in five, though small ones can be far off."}, "notes": ["The gradients are for atoms at rest. Vzz is the tensor's principal value of largest size. A coupling is the size of eQVzz/h, for the isotope's tabulated quadrupole moment Q (Stone, IAEA, INDC(NDS)-0833, 2021). A site's number counts its element's sites in the structure's order.", "Spin–orbit coupling is left out, which can move the gradients at and beside Sn. In our tests it moved some heavy elements' by next to nothing, and Bi's in Bi₂Se₃ by over half."], "caution": "Some of these results are doubtful; see the notes after them.", "values": {"sites": {"Sr": {"Vzz_1e21_V_per_m2": -5.46, "asymmetry": 0.0, "isotope": "87Sr", "quadrupole_coupling_size_MHz": 40.3, "highest_NQR_line_MHz": 6.71}, "La": {"Vzz_1e21_V_per_m2": -10.6, "asymmetry": 0.0, "Vzz_axis": "along c (towards a neighbouring Pd)", "isotope": "139La", "quadrupole_coupling_size_MHz": 52.7, "highest_NQR_line_MHz": 11.3}, "Pd1": {"Vzz_1e21_V_per_m2": 8.1, "asymmetry": 0.0, "isotope": "105Pd", "quadrupole_coupling_size_MHz": 129, "highest_NQR_line_MHz": 38.8}, "Pd2": {"Vzz_1e21_V_per_m2": 11.3, "asymmetry": 0.0, "isotope": "105Pd", "quadrupole_coupling_size_MHz": 180, "highest_NQR_line_MHz": 54.0}, "Sn": {"Vzz_1e21_V_per_m2": 13.8, "asymmetry": 0.0}}}, "structure": {"cell": {"a": 4.614, "c": 10.021}, "sites": [["Sr", "1a", 0, 0, 0], ["La", "1d", "1/3", "2/3", 0.5], ["Pd", "2g", 0, 0, 0.3176], ["Pd", "2h", "1/3", "2/3", 0.2015], ["Sn", "2i", "2/3", "1/3", 0.2544]], "relaxed_in": "r²SCAN", "starting_structure": "a calculated one from the Open Quantum Materials Database"}, "ground_state": {"method": "r²SCAN", "program": "our DFT code", "energy_above_hull_meV_per_atom": 26, "magnetic_order": "none"}, "notes_on_the_results": {"notes": ["The gradient at Pd1 and Pd2 is what is left of large parts that cancel. In our repeats of gradients over 0.3 × 10²¹ V/m² that passed our other checks, our DFT code's and VASP's sizes differed by over a quarter at 3 of 36 sites of Pd and 12 of 55 of Pt.", "At Sr, Pd1, Pd2 and Sn, a coarser mesh of k-points may change the gradient by up to a quarter, or by 0.04 × 10²¹ V/m² where it is small."]}, "run_times": {"this_property": ["Our DFT code, r²SCAN single point with electric field gradients (8 atoms, 2,592 k-points): 23 s on 16 vCPUs (AMD EPYC).", "Our DFT code, r²SCAN single point with electric field gradients (8 atoms, 1,372 k-points): 36 s on 4 vCPUs (AMD EPYC).", "Together these used 8.5 vCPU-minutes."]}}